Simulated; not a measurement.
{"formula": "Ag2HgSnTe2S2", "space_group": "C2", "property": "point defect", "of": {"defect": "N on Te's site"}, "method": {"name": "HSE06 supercell at one k-point, with the atoms held where r²SCAN+rVV10 left them after a search in PBEsol, and corrected for its size", "program": "VASP 6.6.1, with our DFT code for the band gap and the permittivities, and pydefect 0.10.1 for the correction"}, "notes": ["Charges from +1 to −1 were calculated, in a supercell of 48 atoms whose images lie 11.4 Å apart. There, at one mean-value k-point, away from Γ, VASP relaxed nine defect structures with PBEsol, and then, with r²SCAN+rVV10, the best at each charge that the defect held. A relaxation stops, often at its first step in the second functional, once it is predicted to gain under 4 meV more in the first or 8 meV in the second, and that gain is counted. One that runs out of steps may have up to 50 meV left. The size correction (after Kumagai and Oba) uses a static permittivity of 13.5 to 17.2 by axis, from our DFT code's perturbation theory with r²SCAN. That functional gives this crystal a direct gap of only 0.26 eV, so the permittivity is a rough one, from a coarse k-mesh that avoids the points of high symmetry.", "Only the nearest neighbours are listed, so longer bonds may be left out.", "A shallow level's depth isn't the hybrid's own, since the model takes its mass and permittivity from the study in r²SCAN.", "The remaining notes are on the crystal's structure and ground state.", "The ground state's two gaps alone don't show whether spin–orbit coupling has inverted the bands.", "r²SCAN+rVV10 puts Cu's and Ag's filled d levels too high, so such a compound's gap is typically 0.6 to 1.1 eV too narrow, and can close."], "structure": {"cell": {"a": 13.695, "b": 6.025, "c": 6.037, "beta": 115.1}, "sites": [["Ag", "4c", 0.247, 0, 0.3164], ["Hg", "2a", 0, 0.5451, 0], ["Sn", "2b", 0, 0.0584, 0.5], ["Te", "4c", 0.1405, 0.7852, 0.8666], ["S", "4c", 0.1143, 0.2687, 0.3588]], "relaxed_in": "r²SCAN+rVV10", "starting_structure": "a calculated one from the Open Quantum Materials Database"}, "values": {"host_band_gap_eV": 0.65, "stable_charges": [0, -1], "transition_levels": [{"charges": "0/-1", "above_valence_band_eV": 0.1, "below_conduction_band_eV": 0.55, "kind": "shallow acceptor"}]}, "ground_state": {"method": "r²SCAN+rVV10", "program": "our DFT code", "energy_above_hull_meV_per_atom": 59, "magnetic_order": "none"}, "notes_on_the_results": {"notes": ["VASP then ran HSE06 on three of the defect's structures and on the perfect cell, with the atoms held. Those are the states that were stable in r²SCAN or might become so, and the hybrid hasn't tested any other charge. The valence-band top is the perfect cell's highest level, moved by r²SCAN's step from its k-point to the true top, and the gap of 0.7 eV is HSE06's by our DFT code. These values leave out spin–orbit coupling, which narrows the ground state's gap by 0.07 eV.", "As the Fermi level rises through the gap, the defect's charge goes from 0 to −1. (0/−1) is shallow: no deeper state of its hole was found, and a hydrogen-like model with a calculated band mass of 1.7 free-electron masses binds it by roughly 0.1 eV. No positive state was found to be stable in the gap (though the crossing (+1/−1) lies only 0.01 eV inside the valence band).", "Counting from the valence-band top, the study from r²SCAN+rVV10's energies, in the same gap, has (0/−1) shallow, about 0.1 eV from the valence-band top by a hydrogen-like model.", "At a charge of −1, it has 1 Sn at 2.05 Å, 1 Hg at 2.19 Å and 2 Ag at 2.26 Å, where Te had 1 Sn at 2.77 Å, 1 Hg at 2.79 Å and 2 Ag at 2.80 to 2.83 Å, and lies 0.3 Å off the site, and 2 Ag atoms have moved 0.7 to 0.8 Å towards the defect's site."], "on_the_method": {"known_error": "Only two deep acceptors' levels were checked, which were 0.06 and 0.13 eV deeper than measured."}}, "run_times": {"this_property": ["Our DFT code, r²SCAN single point, 2 runs (8 atoms): 6 s (48 k-points) and 18 s (200 k-points) on 4 vCPUs (AMD EPYC).", "Our DFT code, r²SCAN single point with band energies (8 atoms, 96 k-points, bands at 194 k-points): 19 s on 16 vCPUs (AMD EPYC).", "Our DFT code, r²SCAN single point with band energies, 3 runs (8 atoms, 96 k-points): from 13 s (bands at 6 k-points) to 19 s (bands at 16 k-points) on 4 vCPUs (AMD EPYC), summing to 48 s.", "Our DFT code, HSE06 single point with band energies, 2 runs (8 atoms, 75 k-points): 2.7 min (bands at 5 k-points) and 2.9 min (bands at 2 k-points) on 16 vCPUs.", "Our DFT code, HSE06 single point (8 atoms, 75 k-points): 60 s on 16 vCPUs (AMD EPYC).", "Our DFT code, r²SCAN single point with band energies (8 atoms, 75 k-points, bands at 4 k-points): 10 s on 4 vCPUs (AMD EPYC 9R45).", "Our DFT code, r²SCAN DFPT permittivity and Born charges with their ground state (8 atoms, 48 k-points): 8.1 min on 4 vCPUs (Intel Xeon 6975P-C).", "Our DFT code, r²SCAN DFPT Γ-point phonons with their ground state (8 atoms, 48 k-points): 46 min on 4 vCPUs (AMD EPYC).", "pydefect, finite-size charge corrections, 10 runs: 2 to 4 s each on 4 vCPUs (AMD EPYC), summing to 29 s.", "Its runs, timed or not, include those on the perfect crystal, and the semilocal search for the defect's structures."]}}